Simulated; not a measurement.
{"formula": "Co2Ir", "space_group": "Pnma", "property": "magnetocrystalline anisotropy and orbital moments", "method": {"name": "r²SCAN with spin–orbit coupling, in the projected form, by second variation, summed by tetrahedra, without the spins' canting", "program": "dft", "known_error": "On 20 ferromagnetic metals in our tests, given their measured structures and orders, it had the measured easy direction for 16 and the anisotropy constant within a factor of two for 10, but another order can reverse its sign. r²SCAN has no unique form for spins that can tilt. On 60 random magnets with small cells, in the DFT code but with smearing, older PAW data and coarser k-meshes, the spin–orbit part in its multicollinear form, which we trust less, differed from the projected form's by a median of 21%, and had the other sign for 6."}, "notes": ["The anisotropy field is 2K/M, the magnetic hardness is √(K/μ₀M²), and the bound on the energy product is for a coercivity as large as that field.", "With so heavy an element, second variation can be a third off a self-consistent result.", "The anisotropy is for 0 K, and includes the dipolar energy. We haven't tested the orbital moments against measurements.", "An element's sites are numbered as they come in the structure.", "The remaining notes are on the crystal's structure and ground state.", "r²SCAN puts the magnetic metals Cr, Fe and Co too low in energy beside many of their compounds, so one that has been made can seem unstable, most of all where that element is among its competing phases.", "The magnetic orders were compared without spin–orbit coupling, which is strong on Ir, and can change which is lowest.", "r²SCAN can give a metal moments that are too large, or that the real one lacks, and can choose the wrong order."], "caution": "The crystal's structure or ground state is in some doubt; see the notes after the results.", "structure": {"cell": {"a": 5.185, "b": 3.672, "c": 7.763}, "sites": [["Co", "4c", 0.1231, 0.25, 0.0826], ["Co", "4c", 0.119, 0.25, 0.7504], ["Ir", "4c", 0.134, 0.25, 0.4126]], "relaxed_in": "r²SCAN", "starting_structure": "a calculated one from the Alexandria database"}, "values": {"anisotropy_constant_MJ_per_m3": 0.75, "anisotropy_energy_meV_per_magnetic_atom": 0.086, "easy_axis": "c", "hard_axis": "b", "direction_is_clear_of_the_k_point_error": true, "anisotropy_field_T": 1.2, "magnetic_hardness_parameter": 0.64, "bound_on_the_energy_product_kJ_per_m3": 457, "spin_magnetisation_T": 1.52, "orbital_moments_μB": {"spins along c": {"Co1": 0.08, "Co2": 0.095, "Ir": 0.115}, "spins along a": {"Co1": 0.091, "Co2": 0.085, "Ir": 0.126}}}, "ground_state": {"method": "r²SCAN", "program": "dft", "energy_above_hull_meV_per_atom": 47, "magnetic_order": "ferromagnetic"}, "notes_on_the_results": {"notes": ["Spin–orbit coupling is added to the collinear state by second variation. In r²SCAN the spin moments within atomic spheres are Co1 2.13, Co2 2.07, Ir 0.78 μB. The magnetic atoms are taken to be those of Co1 and Co2.", "The easiest direction is c. Spins along a cost 0.086 meV per magnetic atom more, and along b, the hardest, 1.350. The barrier between the first two is K = 0.75 MJ/m³, to within about 0.14 from the k-points and how they are summed.", "In meV per magnetic atom, the energy along a less that along c is made of +0.079 from spin–orbit coupling in second variation with smearing, +0.006 from removing the smearing and +0.001 from the dipolar fields between the atoms (without a sample's shape). Half the change in each element's spin–orbit energy is Co +0.008, Ir +0.030. That splits what two elements cause together equally between them, and would add up to the first part if second order were exact. Here the shares add up to +0.038, which is far from it, so they are at best a rough guide to which element causes the anisotropy.", "Orbital moments are means over a site's atoms, projected on orthogonalised (Löwdin) atomic orbitals, in second variation, and positive where parallel to the atom's spin.", "The dipolar part is summed over the spin density of the run without spin–orbit coupling. It leaves out each atom's field on itself, taking an atom to be all the points that lie nearest to it.", "In its projected form, r²SCAN sees the spin density only along the direction that is being tested, so a tilt of the spins away from that direction has no exchange field. Symmetry lets the spins cant when they lie along some of these directions. The projected form leaves out the energy of that canting, which can exceed the whole anisotropy, and reverse its sign.", "The finest k-mesh has 9,450 points. The directions' energies are summed on it by tetrahedra, which have no smearing but converge more slowly with the k-mesh. The density, the spin and orbital moments and the elements' shares have a Gaussian smearing of 0.1 eV. The PAW data and the cutoff, of 627 eV, are the defaults of the DFT code.", "The remaining notes are on the crystal's structure and ground state.", "Another structure of this formula, one from Alexandria in space group Cm, lies 25 meV per atom below the crystal."]}, "run_times": {"this_property": ["r²SCAN single point (12 atoms, 350 k-points, spin-polarised): 45 s on 8 vCPUs (Intel Xeon).", "NumPy and SciPy, dipolar sum over the spin density: 7 s on 8 vCPUs (Intel Xeon).", "r²SCAN single point with force-theorem magnetic anisotropy, continued from the converged state, 2 runs (12 atoms, 350 k-points, spin-polarised): 9.5 min (2,800-point k-mesh for the non-self-consistent bands) and 19 min (9,450-point k-mesh for the non-self-consistent bands) on 8 vCPUs (Intel Xeon).", "Together these used 4.0 vCPU-hours."]}}